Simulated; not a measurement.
{"material": "amorphous Al₀.₆Zr₀.₄O₁.₇ on GaN", "family": "amorphous insulators on GaN and silicon carbide", "design": {"channel": "GaN", "host": "Al", "guest": "Zr", "share": 0.4, "nitrogen": 0}, "what": "one periodic stack of amorphous Al₀.₆Zr₀.₄O₁.₇ and GaN(0001), with two interfaces", "formula": "Al26Ga120Zr17H18N120O82", "method": "Quenched from the melt with the learned potential PET-MAD, and partly relaxed in r²SCAN with the channel's inner planes held. The barriers use this stack's line-up, HSE06 edges for the channel, and dielectric-dependent PBE0 edges for the vibrating glass. The channel is two mirrored halves, whose backs are capped with hydrogen and face each other across a gap.", "check_against_measurements": {"summary": "Barriers for holes were compared with 18 photoemission values from three groups, mostly of simple oxides on GaN. A change of insulator within one group's values was 0.63 eV off, against 1.03 eV for predicting no change, but among the metal oxides alone it was hardly better than predicting no change. Barriers for electrons failed the same check (1.6 eV off, no better than no change), and oxynitrides, the interface's own dipole and the other properties are unchecked.", "properties": {"barrier for holes": {"bar": "missed, with an error in a change of 0.63 eV, where 0.5 was allowed and predicting no change gives 1.03", "least_change_taken_as_resolved": "0.65 eV"}}, "failed": {"barrier for electrons": "an error in a change of 1.63 eV, against a bar of 0.50 and 1.60 for predicting no change"}}, "known_limit": "Against 12 measured cases on GaN and SiC, ten of this method's conduction edges were within about 0.8 eV, as often high as low. MgO's was about 3 eV too low, and that of an oxide of Al and Ti 1.5 eV too high. So a change in the barrier for electrons between insulators was no better than predicting none.", "caveats": ["By our own rule, a cell is partly crystallised if its cations' strongest Bragg peak is over half a perfect crystal's. Glassy ones have 0.15 to 0.4 of it, and some lie between.", "The hybrid's gaps of these glasses can miss those of real films by about 2 eV either way. Silica's is 9.9 eV against a measured 8.9 (Afanas'ev and Stesmans, 2000), and MgO's barriers on GaN are 2.3 eV for holes and 0.1 for electrons, against a measured 1.2 and 2.8 (Supardan and colleagues, 2019)."], "against_photoemission": "This very pair wasn't compared. In the check's Al₂O₃ on GaN, the insulator's conduction edge over the channel's valence edge is 0.13 eV above the median of 3 series of measurements (whose values span 0.8 eV), and the barrier for holes is within 0.1 eV of the median of 2 series of measurements (whose values span 0.8 eV). In the check's Al₀.₆₄Ti₀.₃₆O₁.₆₈ on GaN, the insulator's conduction edge over the channel's valence edge is 1.55 eV above one group's measured value, and the barrier for holes is 0.66 eV above one group's measured value. This design may miss by another amount.", "quench_ps": 13.8, "partly_crystallised": false, "strongest_bragg_peak_of_the_cations": 0.166, "barriers_ev": {"electrons": 1.78, "holes": 1.704}, "r2scan_gap_at_one_k_point_ev": 2.371, "largest_force_left_ev_angstrom": 0.126, "structure_from_learned_potential": {"lattice_angstrom": [[9.567, 5.524, 0.0], [-9.567, 5.524, 0.0], [0.0, 0.0, 45.786]], "sites_fractional": [["Ga", 0.9979, 0.5048, 0.6118], ["Ga", 0.1698, 0.8374, 0.6148], ["Ga", 0.0034, 0.0009, 0.6142], ["Ga", 0.17, 0.3398, 0.6107], ["Ga", 0.3307, 0.669, 0.6118], ["Ga", 0.3375, 0.1728, 0.6121], ["Ga", 0.5, 0.5026, 0.6119], ["Ga", 0.6643, 0.8358, 0.615], ["Ga", 0.4977, 0.0024, 0.6128], ["Ga", 0.6703, 0.3343, 0.6142], ["Ga", 0.8294, 0.6666, 0.6137], ["Ga", 0.8387, 0.1712, 0.6106], ["N", 0.1657, 0.6717, 0.5983], ["N", 0.3322, 0.0012, 0.5986], ["N", 0.1674, 0.1692, 0.5987], ["N", 0.3355, 0.5046, 0.5978], ["N", 0.4989, 0.8362, 0.5992], ["N", 0.5071, 0.3398, 0.5986], ["N", 0.6668, 0.672, 0.5993], ["N", 0.8351, 0.0001, 0.5996], ["N", 0.6672, 0.1663, 0.5991], ["N", 0.8308, 0.5028, 0.5983], ["N", 0.0002, 0.8333, 0.6008], ["N", 0.0031, 0.3406, 0.5977], ["Ga", 0.1665, 0.6678, 0.5561], ["Ga", 0.3328, 0.9994, 0.5563], ["Ga", 0.1666, 0.1664, 0.5562], ["Ga", 0.3339, 0.5007, 0.5555], ["Ga", 0.5003, 0.8338, 0.5565], ["Ga", 0.5016, 0.3344, 0.5563], ["Ga", 0.6671, 0.6678, 0.5566], ["Ga", 0.8335, 0.999, 0.5566], ["Ga", 0.6662, 0.1668, 0.5562], ["Ga", 0.8325, 0.5003, 0.5562], ["Ga", 0.0002, 0.833, 0.5571], ["Ga", 0.0006, 0.3349, 0.5555], ["N", 0.0, 0.5, 0.5421], ["N", 0.1667, 0.8333, 0.5421], ["N", 0.0, 0.0, 0.5421], ["N", 0.1667, 0.3333, 0.5421], ["N", 0.3333, 0.6667, 0.5421], ["N", 0.3333, 0.1667, 0.5421], ["N", 0.5, 0.5, 0.5421], ["N", 0.6667, 0.8333, 0.5421], ["N", 0.5, 0.0, 0.5421], ["N", 0.6667, 0.3333, 0.5421], ["N", 0.8333, 0.6667, 0.5421], ["N", 0.8333, 0.1667, 0.5421], ["Ga", 0.0, 0.5, 0.4993], ["Ga", 0.1667, 0.8333, 0.4993], ["Ga", 0.0, 0.0, 0.4993], ["Ga", 0.1667, 0.3333, 0.4993], ["Ga", 0.3333, 0.6667, 0.4993], ["Ga", 0.3333, 0.1667, 0.4993], ["Ga", 0.5, 0.5, 0.4993], ["Ga", 0.6667, 0.8333, 0.4993], ["Ga", 0.5, 0.0, 0.4993], ["Ga", 0.6667, 0.3333, 0.4993], ["Ga", 0.8333, 0.6667, 0.4993], ["Ga", 0.8333, 0.1667, 0.4993], ["N", 0.1667, 0.6667, 0.4854], ["N", 0.3333, 1.0, 0.4854], ["N", 0.1667, 0.1667, 0.4854], ["N", 0.3333, 0.5, 0.4854], ["N", 0.5, 0.8333, 0.4854], ["N", 0.5, 0.3333, 0.4854], ["N", 0.6667, 0.6667, 0.4854], ["N", 0.8333, 1.0, 0.4854], ["N", 0.6667, 0.1667, 0.4854], ["N", 0.8333, 0.5, 0.4854], ["N", 0.0, 0.8333, 0.4854], ["N", 1.0, 0.3333, 0.4854], ["Ga", 0.1667, 0.6667, 0.4426], ["Ga", 0.3333, 1.0, 0.4426], ["Ga", 0.1667, 0.1667, 0.4426], ["Ga", 0.3333, 0.5, 0.4426], ["Ga", 0.5, 0.8333, 0.4426], ["Ga", 0.5, 0.3333, 0.4426], ["Ga", 0.6667, 0.6667, 0.4426], ["Ga", 0.8333, 1.0, 0.4426], ["Ga", 0.6667, 0.1667, 0.4426], ["Ga", 0.8333, 0.5, 0.4426], ["Ga", 0.0, 0.8333, 0.4426], ["Ga", 1.0, 0.3333, 0.4426], ["N", 0.0, 0.5, 0.4286], ["N", 0.1667, 0.8333, 0.4286], ["N", 0.0, 0.0, 0.4286], ["N", 0.1667, 0.3333, 0.4286], ["N", 0.3333, 0.6667, 0.4286], ["N", 0.3333, 0.1667, 0.4286], ["N", 0.5, 0.5, 0.4286], ["N", 0.6667, 0.8333, 0.4286], ["N", 0.5, 0.0, 0.4286], ["N", 0.6667, 0.3333, 0.4286], ["N", 0.8333, 0.6667, 0.4286], ["N", 0.8333, 0.1667, 0.4286], ["Ga", 0.0, 0.5, 0.3859], ["Ga", 0.1667, 0.8333, 0.3859], ["Ga", 0.0, 0.0, 0.3859], ["Ga", 0.1667, 0.3333, 0.3859], ["Ga", 0.3333, 0.6667, 0.3859], ["Ga", 0.3333, 0.1667, 0.3859], ["Ga", 0.5, 0.5, 0.3859], ["Ga", 0.6667, 0.8333, 0.3859], ["Ga", 0.5, 0.0, 0.3859], ["Ga", 0.6667, 0.3333, 0.3859], ["Ga", 0.8333, 0.6667, 0.3859], ["Ga", 0.8333, 0.1667, 0.3859], ["N", 0.1667, 0.6667, 0.3719], ["N", 0.3333, 1.0, 0.3719], ["N", 0.1667, 0.1667, 0.3719], ["N", 0.3333, 0.5, 0.3719], ["N", 0.5, 0.8333, 0.3719], ["N", 0.5, 0.3333, 0.3719], ["N", 0.6667, 0.6667, 0.3719], ["N", 0.8333, 1.0, 0.3719], ["N", 0.6667, 0.1667, 0.3719], ["N", 0.8333, 0.5, 0.3719], ["N", 0.0, 0.8333, 0.3719], ["N", 1.0, 0.3333, 0.3719], ["H", 0.3333, 1.0, 0.3496], ["H", 0.1667, 0.1667, 0.3496], ["H", 0.3333, 0.5, 0.3496], ["H", 0.5, 0.8333, 0.3496], ["H", 0.6667, 0.6667, 0.3496], ["H", 0.6667, 0.1667, 0.3496], ["H", 0.8333, 0.5, 0.3496], ["H", 0.0, 0.8333, 0.3496], ["H", 1.0, 0.3333, 0.3496], ["Ga", 0.9892, 0.4924, 0.0001], ["Ga", 0.1646, 0.8299, 0.0001], ["Ga", 0.0077, 0.0007, 0.9969], ["Ga", 0.1627, 0.3319, 0.9992], ["Ga", 0.3276, 0.6627, 0.0014], ["Ga", 0.331, 0.1664, 0.0018], ["Ga", 0.4971, 0.5007, 0.0029], ["Ga", 0.6631, 0.8335, 0.9985], ["Ga", 0.4966, 0.9986, 0.0009], ["Ga", 0.6606, 0.3309, 0.0013], ["Ga", 0.8285, 0.6669, 0.0014], ["Ga", 0.8292, 0.1663, 0.998], ["N", 0.1587, 0.6612, 0.0143], ["N", 0.3292, 0.9977, 0.0142], ["N", 0.1638, 0.167, 0.0139], ["N", 0.3293, 0.4985, 0.0147], ["N", 0.4969, 0.8305, 0.0141], ["N", 0.497, 0.3331, 0.0156], ["N", 0.664, 0.6699, 0.0147], ["N", 0.8357, 0.9991, 0.0108], ["N", 0.6629, 0.165, 0.0141], ["N", 0.8275, 0.499, 0.0141], ["N", 0.9993, 0.8326, 0.0136], ["N", 0.9934, 0.3283, 0.0142], ["Ga", 0.1653, 0.6659, 0.0567], ["Ga", 0.3328, 0.9995, 0.0568], ["Ga", 0.1656, 0.1667, 0.0564], ["Ga", 0.3322, 0.4995, 0.057], ["Ga", 0.5001, 0.8327, 0.0567], ["Ga", 0.4999, 0.3332, 0.0575], ["Ga", 0.6666, 0.6678, 0.057], ["Ga", 0.8344, 0.0002, 0.0551], ["Ga", 0.6668, 0.1664, 0.0566], ["Ga", 0.8331, 0.5, 0.0568], ["Ga", 0.0005, 0.8342, 0.0563], ["Ga", 0.9991, 0.3323, 0.0563], ["N", 0.0, 0.5, 0.0707], ["N", 0.1667, 0.8333, 0.0707], ["N", 0.0, 0.0, 0.0707], ["N", 0.1667, 0.3333, 0.0707], ["N", 0.3333, 0.6667, 0.0707], ["N", 0.3333, 0.1667, 0.0707], ["N", 0.5, 0.5, 0.0707], ["N", 0.6667, 0.8333, 0.0707], ["N", 0.5, 0.0, 0.0707], ["N", 0.6667, 0.3333, 0.0707], ["N", 0.8333, 0.6667, 0.0707], ["N", 0.8333, 0.1667, 0.0707], ["Ga", 0.0, 0.5, 0.1134], ["Ga", 0.1667, 0.8333, 0.1134], ["Ga", 0.0, 0.0, 0.1134], ["Ga", 0.1667, 0.3333, 0.1134], ["Ga", 0.3333, 0.6667, 0.1134], ["Ga", 0.3333, 0.1667, 0.1134], ["Ga", 0.5, 0.5, 0.1134], ["Ga", 0.6667, 0.8333, 0.1134], ["Ga", 0.5, 0.0, 0.1134], ["Ga", 0.6667, 0.3333, 0.1134], ["Ga", 0.8333, 0.6667, 0.1134], ["Ga", 0.8333, 0.1667, 0.1134], ["N", 0.1667, 0.6667, 0.1274], ["N", 0.3333, 1.0, 0.1274], ["N", 0.1667, 0.1667, 0.1274], ["N", 0.3333, 0.5, 0.1274], ["N", 0.5, 0.8333, 0.1274], ["N", 0.5, 0.3333, 0.1274], ["N", 0.6667, 0.6667, 0.1274], ["N", 0.8333, 1.0, 0.1274], ["N", 0.6667, 0.1667, 0.1274], ["N", 0.8333, 0.5, 0.1274], ["N", 0.0, 0.8333, 0.1274], ["N", 1.0, 0.3333, 0.1274], ["Ga", 0.1667, 0.6667, 0.1702], ["Ga", 0.3333, 1.0, 0.1702], ["Ga", 0.1667, 0.1667, 0.1702], ["Ga", 0.3333, 0.5, 0.1702], ["Ga", 0.5, 0.8333, 0.1702], ["Ga", 0.5, 0.3333, 0.1702], ["Ga", 0.6667, 0.6667, 0.1702], ["Ga", 0.8333, 1.0, 0.1702], ["Ga", 0.6667, 0.1667, 0.1702], ["Ga", 0.8333, 0.5, 0.1702], ["Ga", 0.0, 0.8333, 0.1702], ["Ga", 1.0, 0.3333, 0.1702], ["N", 0.0, 0.5, 0.1842], ["N", 0.1667, 0.8333, 0.1842], ["N", 0.0, 0.0, 0.1842], ["N", 0.1667, 0.3333, 0.1842], ["N", 0.3333, 0.6667, 0.1842], ["N", 0.3333, 0.1667, 0.1842], ["N", 0.5, 0.5, 0.1842], ["N", 0.6667, 0.8333, 0.1842], ["N", 0.5, 0.0, 0.1842], ["N", 0.6667, 0.3333, 0.1842], ["N", 0.8333, 0.6667, 0.1842], ["N", 0.8333, 0.1667, 0.1842], ["Ga", 0.0, 0.5, 0.2269], ["Ga", 0.1667, 0.8333, 0.2269], ["Ga", 0.0, 0.0, 0.2269], ["Ga", 0.1667, 0.3333, 0.2269], ["Ga", 0.3333, 0.6667, 0.2269], ["Ga", 0.3333, 0.1667, 0.2269], ["Ga", 0.5, 0.5, 0.2269], ["Ga", 0.6667, 0.8333, 0.2269], ["Ga", 0.5, 0.0, 0.2269], ["Ga", 0.6667, 0.3333, 0.2269], ["Ga", 0.8333, 0.6667, 0.2269], ["Ga", 0.8333, 0.1667, 0.2269], ["N", 0.1667, 0.6667, 0.2409], ["N", 0.3333, 1.0, 0.2409], ["N", 0.1667, 0.1667, 0.2409], ["N", 0.3333, 0.5, 0.2409], ["N", 0.5, 0.8333, 0.2409], ["N", 0.5, 0.3333, 0.2409], ["N", 0.6667, 0.6667, 0.2409], ["N", 0.8333, 1.0, 0.2409], ["N", 0.6667, 0.1667, 0.2409], ["N", 0.8333, 0.5, 0.2409], ["N", 0.0, 0.8333, 0.2409], ["N", 1.0, 0.3333, 0.2409], ["H", 0.3333, 1.0, 0.2632], ["H", 0.1667, 0.1667, 0.2632], ["H", 0.3333, 0.5, 0.2632], ["H", 0.5, 0.8333, 0.2632], ["H", 0.6667, 0.6667, 0.2632], ["H", 0.6667, 0.1667, 0.2632], ["H", 0.8333, 0.5, 0.2632], ["H", 0.0, 0.8333, 0.2632], ["H", 1.0, 0.3333, 0.2632], ["O", 0.8332, 0.3688, 0.7013], ["O", 0.0652, 0.9983, 0.9578], ["O", 0.9231, 0.7502, 0.7925], ["O", 0.2639, 0.3664, 0.792], ["Zr", 0.245, 0.9059, 0.7637], ["O", 0.4706, 0.1306, 0.8108], ["Zr", 0.3199, 0.5039, 0.6792], ["Al", 0.1501, 0.664, 0.67], ["O", 0.5262, 0.6065, 0.7038], ["O", 0.6458, 0.8244, 0.9568], ["O", 0.4265, 0.8361, 0.9125], ["O", 0.8001, 0.6464, 0.6546], ["O", 0.8238, 0.7756, 0.9095], ["O", 0.2617, 0.832, 0.8068], ["Zr", 0.8387, 0.5406, 0.7859], ["O", 0.7087, 0.6142, 0.7558], ["Al", 0.8496, 0.5181, 0.6753], ["Zr", 0.8939, 0.1424, 0.7936], ["O", 0.4364, 0.6127, 0.7579], ["O", 0.0209, 0.0197, 0.6551], ["O", 0.8808, 0.9102, 0.854], ["O", 0.1728, 0.3379, 0.6516], ["O", 0.8658, 0.9442, 0.7873], ["Al", 0.2046, 0.9503, 0.8838], ["Zr", 0.6485, 0.667, 0.9345], ["O", 0.7054, 0.0931, 0.8019], ["O", 0.3313, 0.3025, 0.918], ["Zr", 0.6546, 0.0135, 0.9311], ["Al", 0.3075, 0.2063, 0.7221], ["Zr", 0.1832, 0.3567, 0.8317], ["O", 0.8955, 0.9083, 0.7114], ["O", 0.6714, 0.2881, 0.7652], ["O", 0.2926, 0.6467, 0.6514], ["Al", 0.5755, 0.9215, 0.6746], ["O", 0.1347, 0.4376, 0.7488], ["O", 0.6405, 0.3365, 0.9609], ["Al", 0.8921, 0.939, 0.8911], ["O", 0.4913, 0.6069, 0.9039], ["O", 0.4969, 0.0056, 0.6545], ["Al", 0.0969, 0.2721, 0.7323], ["Zr", 0.8581, 0.8224, 0.7543], ["O", 0.2908, 0.6547, 0.9609], ["O", 0.7435, 0.3818, 0.8218], ["O", 0.5206, 0.1785, 0.7007], ["O", 0.9734, 0.4625, 0.9598], ["O", 0.8817, 0.1935, 0.6504], ["O", 0.9094, 0.4404, 0.8765], ["O", 0.3559, 0.1079, 0.7503], ["Al", 0.048, 0.6007, 0.8912], ["O", 0.4686, 0.3622, 0.7397], ["O", 0.3364, 0.5131, 0.8598], ["O", 0.4506, 0.8287, 0.7013], ["O", 0.4881, 0.5171, 0.6522], ["Zr", 0.0524, 0.8822, 0.6928], ["O", 0.8244, 0.6886, 0.9613], ["Al", 0.5859, 0.1219, 0.7833], ["O", 0.3278, 0.0692, 0.9109], ["Zr", 0.485, 0.8141, 0.7415], ["Zr", 0.7695, 0.391, 0.9257], ["O", 0.9169, 0.1632, 0.7502], ["O", 0.7272, 0.3385, 0.6526], ["O", 0.3791, 0.9969, 0.8632], ["Zr", 0.6506, 0.3336, 0.7234], ["O", 0.6955, 0.8891, 0.7405], ["O", 0.2115, 0.0282, 0.798], ["O", 0.0653, 0.8639, 0.7407], ["Al", 0.3959, 0.0775, 0.6733], ["O", 0.0555, 0.1434, 0.8177], ["Zr", 0.3408, 0.6551, 0.8891], ["O", 0.2455, 0.7286, 0.7481], ["O", 0.7142, 0.0676, 0.6944], ["O", 0.1254, 0.7854, 0.9008], ["O", 0.1823, 0.1903, 0.7495], ["O", 0.076, 0.9969, 0.9036], ["O", 0.7003, 0.5072, 0.6981], ["O", 0.7834, 0.1492, 0.9587], ["O", 0.6338, 0.1759, 0.9083], ["O", 0.9494, 0.5421, 0.754], ["O", 0.4753, 0.9666, 0.7634], ["Al", 0.0999, 0.5714, 0.7328], ["O", 0.1404, 0.9245, 0.8478], ["Al", 0.7795, 0.234, 0.6747], ["Zr", 0.4188, 0.3975, 0.8814], ["O", 0.3478, 0.1932, 0.9622], ["Al", 0.2708, 0.513, 0.7748], ["Al", 0.3048, 0.9846, 0.8277], ["O", 0.3768, 0.1848, 0.6498], ["Al", 0.4844, 0.3479, 0.9453], ["O", 0.9898, 0.5728, 0.818], ["Al", 0.8996, 0.4141, 0.8391], ["Al", 0.4802, 0.1329, 0.8881], ["Al", 0.2174, 0.1199, 0.9328], ["Al", 0.5377, 0.5467, 0.7394], ["O", 0.2345, 0.5624, 0.8081], ["O", 0.1756, 0.5618, 0.6985], ["O", 0.1886, 0.6571, 0.8612], ["O", 0.5218, 0.2861, 0.8661], ["Zr", 0.9962, 0.7984, 0.9336], ["O", 0.2618, 0.2616, 0.8568], ["O", 0.9768, 0.3182, 0.8255], ["O", 0.6414, 0.8318, 0.6548], ["O", 0.9913, 0.1802, 0.7013], ["O", 0.1603, 0.3534, 0.9601], ["O", 0.4976, 0.3801, 0.807], ["Zr", 0.3395, 0.232, 0.7827], ["Al", 0.6379, 0.5985, 0.6754], ["Al", 0.33, 0.8228, 0.9456], ["O", 0.9951, 0.5395, 0.6511], ["O", 0.6134, 0.4428, 0.9156], ["Al", 0.1728, 0.6656, 0.8228], ["O", 0.0134, 0.6771, 0.6957], ["O", 0.4784, 0.9653, 0.9613], ["Al", 0.8307, 0.0399, 0.7186], ["O", 0.7832, 0.9986, 0.9043], ["O", 0.2456, 0.0503, 0.6979], ["O", 0.917, 0.5858, 0.9186], ["O", 0.1849, 0.8403, 0.6565], ["O", 0.5144, 0.5049, 0.9626], ["Al", 0.0275, 0.1794, 0.6648], ["Zr", 0.9973, 0.9362, 0.821], ["Al", 0.5645, 0.3, 0.8285], ["O", 0.1602, 0.5452, 0.9113], ["O", 0.2616, 0.3391, 0.7059], ["O", 0.1748, 0.8208, 0.9587], ["Al", 0.1396, 0.4896, 0.9484]]}, "structure_after_r2scan": {"lattice_angstrom": [[9.567, 5.524, 0.0], [-9.567, 5.524, 0.0], [0.0, 0.0, 45.786]], "sites_fractional": [["Ga", 0.9979, 0.5031, 0.6115], ["Ga", 0.1701, 0.8353, 0.6147], ["Ga", 0.0037, 0.9991, 0.6141], ["Ga", 0.1701, 0.338, 0.6108], ["Ga", 0.3303, 0.6667, 0.6121], ["Ga", 0.3388, 0.1716, 0.6123], ["Ga", 0.4998, 0.5012, 0.6117], ["Ga", 0.6647, 0.8344, 0.6147], ["Ga", 0.4981, 0.0003, 0.6128], ["Ga", 0.6702, 0.3323, 0.6141], ["Ga", 0.8284, 0.6638, 0.6133], ["Ga", 0.8387, 0.1697, 0.6106], ["N", 0.1661, 0.67, 0.5982], ["N", 0.3327, 0.9997, 0.5987], ["N", 0.1683, 0.1678, 0.5989], ["N", 0.335, 0.5029, 0.5979], ["N", 0.4986, 0.834, 0.5993], ["N", 0.5075, 0.339, 0.5985], ["N", 0.6664, 0.6705, 0.5991], ["N", 0.8357, 0.9989, 0.5996], ["N", 0.6673, 0.1645, 0.5991], ["N", 0.8309, 0.5008, 0.5981], ["N", 0.0001, 0.8314, 0.6008], ["N", 0.0032, 0.3389, 0.5977], ["Ga", 0.1667, 0.6677, 0.5561], ["Ga", 0.3329, 0.9993, 0.5563], ["Ga", 0.1668, 0.1663, 0.5563], ["Ga", 0.3338, 0.5007, 0.5556], ["Ga", 0.5001, 0.8336, 0.5565], ["Ga", 0.5017, 0.3344, 0.5562], ["Ga", 0.6669, 0.6676, 0.5565], ["Ga", 0.8335, 0.9989, 0.5566], ["Ga", 0.6662, 0.1666, 0.5563], ["Ga", 0.8325, 0.5, 0.5561], ["Ga", 0.0003, 0.8329, 0.5571], ["Ga", 0.0007, 0.3347, 0.5555], ["N", 0.0, 0.5, 0.5421], ["N", 0.1667, 0.8333, 0.5421], ["N", 0.0, 0.0, 0.5421], ["N", 0.1667, 0.3333, 0.5421], ["N", 0.3333, 0.6667, 0.5421], ["N", 0.3333, 0.1667, 0.5421], ["N", 0.5, 0.5, 0.5421], ["N", 0.6667, 0.8333, 0.5421], ["N", 0.5, 0.0, 0.5421], ["N", 0.6667, 0.3333, 0.5421], ["N", 0.8333, 0.6667, 0.5421], ["N", 0.8333, 0.1667, 0.5421], ["Ga", 0.0, 0.5, 0.4993], ["Ga", 0.1667, 0.8333, 0.4993], ["Ga", 0.0, 0.0, 0.4993], ["Ga", 0.1667, 0.3333, 0.4993], ["Ga", 0.3333, 0.6667, 0.4993], ["Ga", 0.3333, 0.1667, 0.4993], ["Ga", 0.5, 0.5, 0.4993], ["Ga", 0.6667, 0.8333, 0.4993], ["Ga", 0.5, 0.0, 0.4993], ["Ga", 0.6667, 0.3333, 0.4993], ["Ga", 0.8333, 0.6667, 0.4993], ["Ga", 0.8333, 0.1667, 0.4993], ["N", 0.1667, 0.6667, 0.4854], ["N", 0.3333, 1.0, 0.4854], ["N", 0.1667, 0.1667, 0.4854], ["N", 0.3333, 0.5, 0.4854], ["N", 0.5, 0.8333, 0.4854], ["N", 0.5, 0.3333, 0.4854], ["N", 0.6667, 0.6667, 0.4854], ["N", 0.8333, 1.0, 0.4854], ["N", 0.6667, 0.1667, 0.4854], ["N", 0.8333, 0.5, 0.4854], ["N", 0.0, 0.8333, 0.4854], ["N", 1.0, 0.3333, 0.4854], ["Ga", 0.1667, 0.6667, 0.4426], ["Ga", 0.3333, 1.0, 0.4426], ["Ga", 0.1667, 0.1667, 0.4426], ["Ga", 0.3333, 0.5, 0.4426], ["Ga", 0.5, 0.8333, 0.4426], ["Ga", 0.5, 0.3333, 0.4426], ["Ga", 0.6667, 0.6667, 0.4426], ["Ga", 0.8333, 1.0, 0.4426], ["Ga", 0.6667, 0.1667, 0.4426], ["Ga", 0.8333, 0.5, 0.4426], ["Ga", 0.0, 0.8333, 0.4426], ["Ga", 1.0, 0.3333, 0.4426], ["N", 0.0, 0.5, 0.4286], ["N", 0.1667, 0.8333, 0.4286], ["N", 0.0, 0.0, 0.4286], ["N", 0.1667, 0.3333, 0.4286], ["N", 0.3333, 0.6667, 0.4286], ["N", 0.3333, 0.1667, 0.4286], ["N", 0.5, 0.5, 0.4286], ["N", 0.6667, 0.8333, 0.4286], ["N", 0.5, 0.0, 0.4286], ["N", 0.6667, 0.3333, 0.4286], ["N", 0.8333, 0.6667, 0.4286], ["N", 0.8333, 0.1667, 0.4286], ["Ga", 0.0, 0.5, 0.3859], ["Ga", 0.1667, 0.8333, 0.3859], ["Ga", 0.0, 0.0, 0.3859], ["Ga", 0.1667, 0.3333, 0.3859], ["Ga", 0.3333, 0.6667, 0.3859], ["Ga", 0.3333, 0.1667, 0.3859], ["Ga", 0.5, 0.5, 0.3859], ["Ga", 0.6667, 0.8333, 0.3859], ["Ga", 0.5, 0.0, 0.3859], ["Ga", 0.6667, 0.3333, 0.3859], ["Ga", 0.8333, 0.6667, 0.3859], ["Ga", 0.8333, 0.1667, 0.3859], ["N", 0.1667, 0.6667, 0.3719], ["N", 0.3333, 1.0, 0.3719], ["N", 0.1667, 0.1667, 0.3719], ["N", 0.3333, 0.5, 0.3719], ["N", 0.5, 0.8333, 0.3719], ["N", 0.5, 0.3333, 0.3719], ["N", 0.6667, 0.6667, 0.3719], ["N", 0.8333, 1.0, 0.3719], ["N", 0.6667, 0.1667, 0.3719], ["N", 0.8333, 0.5, 0.3719], ["N", 0.0, 0.8333, 0.3719], ["N", 1.0, 0.3333, 0.3719], ["H", 0.3333, 1.0, 0.3496], ["H", 0.1667, 0.1667, 0.3496], ["H", 0.3333, 0.5, 0.3496], ["H", 0.5, 0.8333, 0.3496], ["H", 0.6667, 0.6667, 0.3496], ["H", 0.6667, 0.1667, 0.3496], ["H", 0.8333, 0.5, 0.3496], ["H", 0.0, 0.8333, 0.3496], ["H", 1.0, 0.3333, 0.3496], ["Ga", 0.9914, 0.4925, 1.0], ["Ga", 0.1674, 0.8304, 0.0001], ["Ga", 0.0106, 0.001, 0.9966], ["Ga", 0.1647, 0.3321, 0.9992], ["Ga", 0.3299, 0.6632, 0.0014], ["Ga", 0.3335, 0.1668, 0.0017], ["Ga", 0.4994, 0.5008, 0.0026], ["Ga", 0.6654, 0.8335, 0.9984], ["Ga", 0.4991, 0.9989, 0.0007], ["Ga", 0.6632, 0.3311, 0.0013], ["Ga", 0.8313, 0.6671, 0.0012], ["Ga", 0.8315, 0.166, 0.998], ["N", 0.1607, 0.6613, 0.0143], ["N", 0.3319, 0.9982, 0.0142], ["N", 0.1664, 0.1673, 0.0138], ["N", 0.3318, 0.4988, 0.0146], ["N", 0.4993, 0.8307, 0.014], ["N", 0.4995, 0.3336, 0.0155], ["N", 0.6664, 0.67, 0.0145], ["N", 0.8379, 0.999, 0.0109], ["N", 0.6652, 0.1651, 0.014], ["N", 0.83, 0.4991, 0.014], ["N", 0.0021, 0.8332, 0.0135], ["N", 0.9955, 0.3286, 0.0141], ["Ga", 0.1654, 0.6658, 0.0567], ["Ga", 0.3331, 0.9996, 0.0568], ["Ga", 0.1658, 0.1667, 0.0563], ["Ga", 0.3325, 0.4995, 0.057], ["Ga", 0.5004, 0.8328, 0.0566], ["Ga", 0.5001, 0.3333, 0.0574], ["Ga", 0.6669, 0.6679, 0.0569], ["Ga", 0.8347, 0.0001, 0.0551], ["Ga", 0.667, 0.1664, 0.0566], ["Ga", 0.8334, 0.5001, 0.0568], ["Ga", 0.0008, 0.8342, 0.0563], ["Ga", 0.9992, 0.3323, 0.0564], ["N", 0.0, 0.5, 0.0707], ["N", 0.1667, 0.8333, 0.0707], ["N", 0.0, 0.0, 0.0707], ["N", 0.1667, 0.3333, 0.0707], ["N", 0.3333, 0.6667, 0.0707], ["N", 0.3333, 0.1667, 0.0707], ["N", 0.5, 0.5, 0.0707], ["N", 0.6667, 0.8333, 0.0707], ["N", 0.5, 0.0, 0.0707], ["N", 0.6667, 0.3333, 0.0707], ["N", 0.8333, 0.6667, 0.0707], ["N", 0.8333, 0.1667, 0.0707], ["Ga", 0.0, 0.5, 0.1134], ["Ga", 0.1667, 0.8333, 0.1134], ["Ga", 0.0, 0.0, 0.1134], ["Ga", 0.1667, 0.3333, 0.1134], ["Ga", 0.3333, 0.6667, 0.1134], ["Ga", 0.3333, 0.1667, 0.1134], ["Ga", 0.5, 0.5, 0.1134], ["Ga", 0.6667, 0.8333, 0.1134], ["Ga", 0.5, 0.0, 0.1134], ["Ga", 0.6667, 0.3333, 0.1134], ["Ga", 0.8333, 0.6667, 0.1134], ["Ga", 0.8333, 0.1667, 0.1134], ["N", 0.1667, 0.6667, 0.1274], ["N", 0.3333, 1.0, 0.1274], ["N", 0.1667, 0.1667, 0.1274], ["N", 0.3333, 0.5, 0.1274], ["N", 0.5, 0.8333, 0.1274], ["N", 0.5, 0.3333, 0.1274], ["N", 0.6667, 0.6667, 0.1274], ["N", 0.8333, 1.0, 0.1274], ["N", 0.6667, 0.1667, 0.1274], ["N", 0.8333, 0.5, 0.1274], ["N", 0.0, 0.8333, 0.1274], ["N", 1.0, 0.3333, 0.1274], ["Ga", 0.1667, 0.6667, 0.1702], ["Ga", 0.3333, 1.0, 0.1702], ["Ga", 0.1667, 0.1667, 0.1702], ["Ga", 0.3333, 0.5, 0.1702], ["Ga", 0.5, 0.8333, 0.1702], ["Ga", 0.5, 0.3333, 0.1702], ["Ga", 0.6667, 0.6667, 0.1702], ["Ga", 0.8333, 1.0, 0.1702], ["Ga", 0.6667, 0.1667, 0.1702], ["Ga", 0.8333, 0.5, 0.1702], ["Ga", 0.0, 0.8333, 0.1702], ["Ga", 1.0, 0.3333, 0.1702], ["N", 0.0, 0.5, 0.1842], ["N", 0.1667, 0.8333, 0.1842], ["N", 0.0, 0.0, 0.1842], ["N", 0.1667, 0.3333, 0.1842], ["N", 0.3333, 0.6667, 0.1842], ["N", 0.3333, 0.1667, 0.1842], ["N", 0.5, 0.5, 0.1842], ["N", 0.6667, 0.8333, 0.1842], ["N", 0.5, 0.0, 0.1842], ["N", 0.6667, 0.3333, 0.1842], ["N", 0.8333, 0.6667, 0.1842], ["N", 0.8333, 0.1667, 0.1842], ["Ga", 0.0, 0.5, 0.2269], ["Ga", 0.1667, 0.8333, 0.2269], ["Ga", 0.0, 0.0, 0.2269], ["Ga", 0.1667, 0.3333, 0.2269], ["Ga", 0.3333, 0.6667, 0.2269], ["Ga", 0.3333, 0.1667, 0.2269], ["Ga", 0.5, 0.5, 0.2269], ["Ga", 0.6667, 0.8333, 0.2269], ["Ga", 0.5, 0.0, 0.2269], ["Ga", 0.6667, 0.3333, 0.2269], ["Ga", 0.8333, 0.6667, 0.2269], ["Ga", 0.8333, 0.1667, 0.2269], ["N", 0.1667, 0.6667, 0.2409], ["N", 0.3333, 1.0, 0.2409], ["N", 0.1667, 0.1667, 0.2409], ["N", 0.3333, 0.5, 0.2409], ["N", 0.5, 0.8333, 0.2409], ["N", 0.5, 0.3333, 0.2409], ["N", 0.6667, 0.6667, 0.2409], ["N", 0.8333, 1.0, 0.2409], ["N", 0.6667, 0.1667, 0.2409], ["N", 0.8333, 0.5, 0.2409], ["N", 0.0, 0.8333, 0.2409], ["N", 1.0, 0.3333, 0.2409], ["H", 0.3333, 1.0, 0.2632], ["H", 0.1667, 0.1667, 0.2632], ["H", 0.3333, 0.5, 0.2632], ["H", 0.5, 0.8333, 0.2632], ["H", 0.6667, 0.6667, 0.2632], ["H", 0.6667, 0.1667, 0.2632], ["H", 0.8333, 0.5, 0.2632], ["H", 0.0, 0.8333, 0.2632], ["H", 1.0, 0.3333, 0.2632], ["O", 0.8352, 0.3651, 0.701], ["O", 0.0702, 0.9985, 0.9577], ["O", 0.9288, 0.7444, 0.792], ["O", 0.2681, 0.3565, 0.7929], ["Zr", 0.2489, 0.9004, 0.7636], ["O", 0.4767, 0.1272, 0.8106], ["Zr", 0.3201, 0.5003, 0.6792], ["Al", 0.1472, 0.6586, 0.6701], ["O", 0.5273, 0.6012, 0.7038], ["O", 0.6509, 0.8237, 0.9567], ["O", 0.4322, 0.8339, 0.9126], ["O", 0.7939, 0.6361, 0.6538], ["O", 0.8298, 0.7751, 0.9098], ["O", 0.268, 0.828, 0.8069], ["Zr", 0.8431, 0.5344, 0.7858], ["O", 0.7141, 0.6094, 0.7553], ["Al", 0.8481, 0.513, 0.6747], ["Zr", 0.8992, 0.1373, 0.7939], ["O", 0.4421, 0.6053, 0.7584], ["O", 0.023, 0.0174, 0.6551], ["O", 0.8829, 0.8976, 0.8539], ["O", 0.1725, 0.3348, 0.6518], ["O", 0.8742, 0.9409, 0.787], ["Al", 0.2125, 0.9496, 0.8836], ["Zr", 0.6543, 0.6662, 0.9344], ["O", 0.7108, 0.0886, 0.8017], ["O", 0.3358, 0.302, 0.918], ["Zr", 0.6614, 0.0121, 0.9309], ["Al", 0.3105, 0.2019, 0.7219], ["Zr", 0.1865, 0.3472, 0.8325], ["O", 0.9004, 0.9062, 0.7115], ["O", 0.6758, 0.2832, 0.7653], ["O", 0.2908, 0.6414, 0.6516], ["Al", 0.5773, 0.9176, 0.675], ["O", 0.1421, 0.4307, 0.7495], ["O", 0.6468, 0.3381, 0.9609], ["Al", 0.898, 0.936, 0.8907], ["O", 0.5002, 0.6076, 0.9034], ["O", 0.4996, 0.0023, 0.6546], ["Al", 0.1008, 0.2656, 0.7323], ["Zr", 0.8639, 0.8179, 0.7541], ["O", 0.294, 0.6551, 0.961], ["O", 0.7507, 0.3789, 0.822], ["O", 0.5289, 0.174, 0.7004], ["O", 0.9759, 0.4616, 0.9595], ["O", 0.8804, 0.1888, 0.6505], ["O", 0.9176, 0.4401, 0.8764], ["O", 0.3609, 0.1021, 0.7499], ["Al", 0.0548, 0.6007, 0.891], ["O", 0.4728, 0.3569, 0.7394], ["O", 0.3359, 0.5044, 0.8608], ["O", 0.4536, 0.8218, 0.7016], ["O", 0.4857, 0.5134, 0.6521], ["Zr", 0.0567, 0.8806, 0.6922], ["O", 0.8299, 0.6869, 0.9612], ["Al", 0.5906, 0.1161, 0.783], ["O", 0.335, 0.0698, 0.9106], ["Zr", 0.4892, 0.807, 0.7418], ["Zr", 0.7765, 0.3908, 0.9259], ["O", 0.9211, 0.158, 0.7504], ["O", 0.7274, 0.3344, 0.6524], ["O", 0.3863, 0.9965, 0.8631], ["Zr", 0.6554, 0.3294, 0.7235], ["O", 0.6995, 0.8834, 0.7407], ["O", 0.2179, 0.0249, 0.7979], ["O", 0.0721, 0.8601, 0.7402], ["Al", 0.4026, 0.0783, 0.6733], ["O", 0.0563, 0.1347, 0.8193], ["Zr", 0.3459, 0.6528, 0.8888], ["O", 0.2501, 0.7217, 0.749], ["O", 0.7163, 0.063, 0.6948], ["O", 0.1335, 0.785, 0.9011], ["O", 0.1867, 0.1847, 0.7495], ["O", 0.082, 0.995, 0.9033], ["O", 0.6986, 0.5003, 0.6979], ["O", 0.7886, 0.1475, 0.9587], ["O", 0.641, 0.1754, 0.9082], ["O", 0.9533, 0.5338, 0.7539], ["O", 0.4798, 0.9607, 0.7632], ["Al", 0.1063, 0.5631, 0.7342], ["O", 0.147, 0.9212, 0.8478], ["Al", 0.7778, 0.2291, 0.6746], ["Zr", 0.4266, 0.3964, 0.8816], ["O", 0.3536, 0.1925, 0.9621], ["Al", 0.2782, 0.5045, 0.7757], ["Al", 0.3107, 0.981, 0.8276], ["O", 0.3848, 0.1858, 0.6496], ["Al", 0.4903, 0.3474, 0.9452], ["O", 0.9971, 0.5684, 0.8175], ["Al", 0.9069, 0.4113, 0.839], ["Al", 0.4879, 0.1328, 0.8878], ["Al", 0.2233, 0.1192, 0.9326], ["Al", 0.5431, 0.5419, 0.7391], ["O", 0.2418, 0.5564, 0.8086], ["O", 0.1736, 0.5581, 0.699], ["O", 0.1962, 0.6573, 0.8611], ["O", 0.5302, 0.2854, 0.8658], ["Zr", 0.0026, 0.7978, 0.9335], ["O", 0.2721, 0.2565, 0.8568], ["O", 0.9814, 0.3126, 0.826], ["O", 0.6424, 0.8299, 0.6545], ["O", 0.9937, 0.1765, 0.7014], ["O", 0.1643, 0.3543, 0.9602], ["O", 0.5084, 0.3776, 0.8058], ["Zr", 0.3481, 0.2275, 0.7822], ["Al", 0.636, 0.5902, 0.6752], ["Al", 0.3355, 0.8232, 0.9453], ["O", 0.9946, 0.5345, 0.6509], ["O", 0.6186, 0.4416, 0.9156], ["Al", 0.1801, 0.661, 0.8225], ["O", 0.0086, 0.6752, 0.6944], ["O", 0.4837, 0.9654, 0.9611], ["Al", 0.8337, 0.0352, 0.7188], ["O", 0.7922, 0.9992, 0.9041], ["O", 0.2523, 0.0488, 0.6973], ["O", 0.9217, 0.5859, 0.9181], ["O", 0.1845, 0.8354, 0.6563], ["O", 0.5191, 0.5044, 0.9624], ["Al", 0.0271, 0.1762, 0.6648], ["Zr", 0.0018, 0.9287, 0.8209], ["Al", 0.5717, 0.2972, 0.8282], ["O", 0.1657, 0.5443, 0.9112], ["O", 0.2643, 0.3347, 0.7059], ["O", 0.1805, 0.8219, 0.9588], ["Al", 0.1437, 0.4902, 0.9483]]}, "definitions": "The barrier for holes is the channel's valence edge less the insulator's, and that for electrons is the insulator's conduction edge less the channel's. By our own rule, the glass's valence edge passes over one filled level for every 20 anions, which in oxides usually puts it 0.2 to 0.7 eV under the highest, and with nitrogen can put it further. Its conduction edge passes over up to as many empty levels that are spread over fewer than ten atoms.", "run_times": ["r²SCAN and HSE06 on the channel's crystal (4 atoms): 11 s on 16 vCPUs (Intel Xeon).", "melt, quench and vibrations of the glass with PET-MAD, 6 runs (108 atoms): 985 to 3,198 s each on 4 vCPUs (AMD EPYC, Intel Xeon).", "r²SCAN relaxation of the glass in the DFT code, 6 runs (108 atoms): 69 to 282 s each on 16 vCPUs (AMD EPYC, Intel Xeon).", "levels of the glass in the DFT code, once with HSE06 and twice with dielectric-dependent PBE0, 6 runs (108 atoms): 236 to 320 s each on 16 vCPUs (AMD EPYC).", "melt and quench of the insulator on the channel with PET-MAD, 10 runs (293 atoms): 756 to 1,630 s each on 16 vCPUs (AMD EPYC, Intel Xeon).", "r²SCAN relaxation of the stack in the DFT code, 10 runs (383 atoms): 380 to 723 s each on 16 vCPUs (AMD EPYC, Intel Xeon)."]}